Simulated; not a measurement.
{"formula": "K2Se2O5", "space_group": "P1", "property": "refractive index and optical absorption", "method": {"name": "r²SCAN by independent particles, moved to HSE06's gap, without excitons, local fields, phonons or spin–orbit coupling", "program": "dft", "known_error": "In our tests on 54 crystals with direct gaps over 1.2 eV, it missed the refractive index measured below the gap by 3% on average, while Abbe numbers were about a quarter too high, and absorption near the edge was often only half the measured."}, "notes": ["Local fields, which are strong in a molecule or a molecular ion, would lower the index most along its bonds, and can halve the birefringence.", "Coordinates of k are in the reciprocal axes of the conventional cell.", "The remaining notes are on the crystal's structure and ground state.", "The gap in r²SCAN is typically 20 to 30% too narrow, by our tests."], "caution": "The crystal's structure or ground state is in some doubt; see the notes after the results.", "structure": {"cell": {"a": 4.144, "b": 6.262, "c": 7.583, "alpha": 106.19, "beta": 99.85, "gamma": 90.23}, "sites": [["K", "1a", 0, 0, 0], ["K", "1a", 0.4053, 0.5939, 0.2957], ["Se", "1a", 0.019, 0.2117, 0.4778], ["Se", "1a", 0.5859, 0.4518, 0.8374], ["O", "1a", 0.2459, 1.0088, 0.3846], ["O", "1a", 0.3291, 0.4456, 0.6125], ["O", "1a", 0.4099, 0.2523, 0.8993], ["O", "1a", 0.4851, 0.6924, 0.9715], ["O", "1a", 0.8959, 0.33, 0.3088]], "relaxed_in": "r²SCAN", "starting_structure": "a calculated one from the Alexandria database"}, "values": {"refractive_index_at_long_wavelengths": 1.64, "electronic_permittivity": 2.7, "refractive_index_at_589_nm": 1.67, "refractive_index_at_589_nm_by_polarisation": {"at 22° from a": 1.57, "at 34° from b": 1.7, "at 51° from c": 1.74}, "birefringence_at_long_wavelengths": 0.149, "birefringence_at_589_nm": 0.165, "abbe_number": 32, "onset_of_direct_absorption_at_1_per_μm_eV": 5.17, "onset_above_band_gap_eV": 0.3, "onset_of_direct_absorption_at_10_per_μm_eV": 5.19, "direct_absorption_at_589_nm_per_μm": 0, "efficiency_of_an_ideal_solar_cell_0.5_μm_thick_by_direct_absorption_percent": 0.0}, "ground_state": {"method": "r²SCAN", "program": "dft", "energy_above_hull_meV_per_atom": 39, "magnetic_order": "none"}, "notes_on_the_results": {"notes": ["Every transition is moved up by 0.96 eV, which makes the least direct gap 5.17 eV, as in HSE06. The band gap in HSE06 is 4.87 eV, and without phonons nothing is absorbed between the two.", "The transition across r²SCAN's least direct gap, at the zone-boundary point k = (0, 0.5, −0.5), is weak: its Kane energy 2|p|²/m is 0.43 eV, as a mean over polarisations. No transition at that point up to 3.0 eV higher has a mean Kane energy of 1 eV. But absorption is strong just above that gap, so the transition across the least direct gap doesn't describe the edge.", "Some polarisation reaches 1 per μm at 5.17 eV, and at 5.53 eV all of them do, a spread of 0.36 eV. The first polarisation lies at 31° from c and the last at 37° from a, 66° apart.", "Up to 12 eV, the mean ε₂, smoothed by 0.1 eV, has 8 peaks, of which the lowest in energy and the most prominent are 1.6 at 5.6 eV, 2.5 at 7.4 eV, 2.3 at 9.4 eV and 3.1 at 11.1 eV.", "The onsets share the error of HSE06's gap. In our tests on crystals other than halides to which it gave 4 to 6 eV, HSE06 missed 14 measured band gaps by 0.4 eV on average, nearly always too narrow, and 28 edges of absorption by as much, either way.", "The remaining notes are on the crystal's structure and ground state.", "The crystal's relaxation moved far from the starting structure.", "The crystal lies 39 meV per atom above another structure of this formula, one from the Materials Project in space group Pbca."]}, "run_times": {"this_property": ["HSE06 single point with band energies (9 atoms, 36 k-points, bands at 4 k-points): 9 s on 16 vCPUs (AMD EPYC).", "r²SCAN single point with independent-particle optics (9 atoms, 96 k-points, 76 bands, k·p interpolation between the k-points): 61 s on 4 vCPUs (Intel Xeon).", "r²SCAN single point with independent-particle optics (9 atoms, 96 k-points, 1 k-point for the optics, 20 empty bands): 36 s on 4 vCPUs (Intel Xeon).", "Together these used 8.9 vCPU-minutes."]}}